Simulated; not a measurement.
{"formula": "In2AlN3", "space_group": "Cmc2_1", "property": "point defect", "of": {"defect": "N on In's site"}, "method": {"name": "HSE06 supercell at one k-point, with the atoms held where r²SCAN left them after a search in PBEsol, and corrected for its size", "program": "VASP 6.6.1, with our DFT code for the band gap and the permittivities, and pydefect 0.10.1 for the correction", "known_error": "This sort of defect wasn't checked systematically, but donors' levels deeper than 0.1 eV were 0.3 eV from measured ones on average, and anion vacancies' 0.5 eV."}, "notes": ["Charges from +2 to −2 were calculated, in a supercell of 72 atoms whose images lie 10.2 Å apart. There, at one mean-value k-point, away from Γ, VASP relaxed 21 defect structures with PBEsol, and then, with r²SCAN, the best at each charge that the defect held. A relaxation stops, often at its first step in the second functional, once it is predicted to gain under 4 meV more in the first or 8 meV in the second, and that gain is counted. One that runs out of steps may have up to 50 meV left. The size correction (after Kumagai and Oba) uses a static permittivity of 10.5 to 12.1 by axis.", "Only the nearest neighbours are listed, so longer bonds may be left out.", "The remaining notes are on the crystal's structure and ground state.", "The gap in r²SCAN is typically 20 to 30% too narrow, by our tests."], "caution": "Some of these results are doubtful; see the notes after them.", "structure": {"cell": {"a": 10.206, "b": 5.874, "c": 5.442}, "sites": [["In", "8b", 0.1619, 0.1736, 0], ["Al", "4a", 0, 0.341, 0.4976], ["N", "4a", 0, 0.3681, 0.1487], ["N", "8b", 0.1512, 0.1817, 0.601]], "relaxed_in": "r²SCAN", "starting_structure": "a calculated one from the Alexandria database"}, "values": {"host_band_gap_eV": 2.06, "stable_charges": null, "transition_levels": [{"charges": "+2/+1", "above_valence_band_eV": 1.1, "below_conduction_band_eV": 0.96}, {"charges": "+1/0", "above_valence_band_eV": 1.2, "below_conduction_band_eV": 0.86}]}, "ground_state": {"method": "r²SCAN", "program": "our DFT code", "energy_above_hull_meV_per_atom": 12, "magnetic_order": "none"}, "notes_on_the_results": {"notes": ["VASP then ran HSE06 on four of the defect's structures and on the perfect cell, with the atoms held. Those are the states that were stable in r²SCAN or might become so, and the hybrid hasn't tested any other charge. The valence-band top is the perfect cell's highest level, moved by r²SCAN's step from its k-point to the true top, and the gap of 2.1 eV is HSE06's by our DFT code.", "The study in r²SCAN has these doubts. A separate search, for the crystal's doping limits, found this defect lower, with a formation energy at the valence-band top of 4.13 eV at a charge of +3. So which charges are stable isn't settled, nor is any level or energy that this undercuts. The hybrid ran only on its structures, so a level beside a charge of +3 isn't settled here either.", "As the Fermi level rises through the gap, the defect's charge seems to go from +2 to +1, then 0. (+2/+1) lies 1.10 eV above the valence-band top and 0.96 eV below the conduction-band bottom. (+1/0) lies 1.20 eV above the valence-band top and 0.86 eV below the conduction-band bottom. No negative state was found to be stable in the gap (though the crossing (0/−1) lies only 0.09 eV inside the conduction band).", "Counting from the valence-band top, the study from r²SCAN's energies, in the same gap, has (+2/0) at 1.04 eV.", "At a charge of +2, it has 3 N at 1.38 Å, where In had 4 N at 2.17 Å (of which 1 N is now 2.97 Å away), and lies 0.7 Å off the site, and 3 N atoms have moved 0.6 to 0.7 Å towards the defect's site. At a charge of +1, with one unpaired electron and 56% of the atoms' spin on one N, it has 3 N at 1.44 Å, where In had 4 N at 2.17 Å (of which 1 N is now 2.99 Å away), and lies 0.6 Å off the site. At a charge of 0, it has 1 N at 1.18 Å, where In had 4 N at 2.17 Å (of which 3 N are now 2.55 to 2.61 Å away), and lies 0.6 Å off the site.", "At a charge of 0, HSE06 leaves a force of 2.0 eV/Å, net of any in the perfect cell, on an atom, so that state might gain up to some tenths of an eV by relaxing.", "The charge +1 is stable by only 0.05 eV, which is within this method's error, so it may not be stable at all."]}, "run_times": {"this_property": ["Our DFT code, r²SCAN single point (12 atoms, 72 k-points): 8 s on 4 vCPUs (Intel Xeon Platinum 8259CL).", "Our DFT code, HSE06 single point with band energies (12 atoms, 90 k-points, bands at 1 k-point): 50 s on 16 vCPUs (AMD EPYC).", "Our DFT code, r²SCAN single point with band energies (12 atoms, 150 k-points, bands at 4 k-points): 12 s on 4 vCPUs (AMD EPYC).", "Our DFT code, r²SCAN DFPT Γ-point phonons, permittivity and Born charges with their ground state (12 atoms, 144 k-points, 576-point k-mesh for the density and further k-points of its own for the field's response): 8.1 min on 4 vCPUs (Intel Xeon 6975P-C).", "pydefect, finite-size charge corrections, 23 runs: 2 to 3 s each on 4 vCPUs, summing to 49 s.", "Its runs, timed or not, include those on the perfect crystal, and the semilocal search for the defect's structures."]}}